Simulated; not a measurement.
{"formula": "VW7", "space_group": "R-3m", "property": "optical response and colour of a metal", "method": {"name": "r²SCAN", "program": "dft", "known_error": "In our tests on 21 metals, its reflectance near 633 nm missed the measured one by 4 percentage points in the median, but by 19 to 28 in copper, TiN and AuAl₂, and in an earlier test by 38 in VN."}, "notes": ["The spectrum is that of independent particles, without local fields or spin–orbit coupling. The free electrons' damping isn't calculated, but taken as 0.1 eV. The transitions between bands are smeared by 0.1 eV, and their lifetimes, which would smooth peaks and dips, are left out.", "A reflectance is a flat surface's at normal incidence, and the colour is that of its mirror reflection in daylight. They and ε are means over polarisations. The film is free-standing and has that mean ε, and the sunlight is AM1.5G. The sphere is far smaller than the wavelength, and a value for a range is a mean over photon energy.", "The lowest plasmon is taken as the first energy at which ε₁ rises through zero with an ε₂ under 2, or under 5 if that zero is sharp. The strongest peak of energy loss can lie far higher. Over 8 eV ε₁ often grazes zero, so the plasmon can be many eV wide, and another zero could have counted. Its energy hasn't been tested against measurement."], "values": {"unscreened_plasma_energy_of_free_electrons_eV": 6.5, "polarisation_of_plasmon_and_onset": "none, as they are those of the mean ε", "lowest_plasmon_eV": 10.44, "interband_onset_eV": null, "reflectance_percent": {"450 nm": 51, "550 nm": 54, "633 nm": 59, "650 nm": 59}, "permittivity_at_633_nm": {"ε1": -0.83, "ε2": 26}, "interband_ε2": {"0.5 eV": 20, "0.75 eV": 25, "1 eV": 30, "1.25 eV": 31, "1.5 eV": 30, "2 eV": 25, "3 eV": 20, "5 eV": 22}, "plasmonic_quality_−ε1/ε2_at_633_nm": 0.03, "colour_CIELAB": {"L*": 79, "a*": 2, "b*": 3, "C*": 4}, "sunlight_absorbed_by_an_opaque_piece_percent": 38, "daylight_through_a_10_nm_film_percent": 19, "width_of_hyperbolic_range_eV": 0.0, "absorption_of_a_small_sphere_in_water_um2_per_um3": {"400 to 700 nm": 11, "700 to 1350 nm": 4.4}, "mean_interband_ε2_from_800_to_2500_nm": 28}, "structure": {"cell": {"a": 8.894, "c": 10.915}, "sites": [["V", "6c", 0, 0, 0.1244], ["W", "6c", 0, 0, 0.3741], ["W", "18h", 0.1657, 0.8343, 0.2079], ["W", "18h", 0.1657, 0.8343, 0.9579]], "relaxed_in": "r²SCAN", "starting_structure": "a calculated one from the Alexandria database"}, "ground_state": {"method": "r²SCAN", "program": "dft", "energy_above_hull_meV_per_atom": 0, "magnetic_order": "none"}, "notes_on_the_results": {"notes": ["The free electrons' plasma energy is 6.50 eV (6.5 across c and 6.6 along c). The mean ε₁ first rises through zero at 2.11 eV, but with an ε₂ of 23 that is too damped to count as a plasmon. The lowest zero that is sharp, or has little loss, is the plasmon at 10.44 eV.", "Up to 8 eV, the mean ε₂ of the transitions between bands has local peaks of 31 at 1.2 eV and 23 at 5.5 eV. It is already over 1 at 0.3 eV, the lowest energy that is looked at, so no onset is given. A clear window, in which it stays under 1 just above the plasmon, is looked for only where the plasmon lies under 5 eV.", "The absorption of a small sphere of it in water has no strong, clear peak between 0.5 and 5 eV, but rises to 24 μm² per μm³ by 5 eV. The sphere's plasmon needs ε₁ near −3.5 and a small ε₂.", "From 4.93 eV to 5.05 eV, ε₁ is negative for one polarisation and positive for another. But to count as hyperbolic it has to be larger in size than ε₂ in both, and no such range is 0.05 eV wide. Within that stretch it comes nearest at 4.98 eV, where ε is −0.68 + 22i across c and 0.76 + 22i along c."]}, "run_times": {"this_property": ["r²SCAN single point with independent-particle optics (16 atoms, 256 k-points, 268 bands, k·p interpolation between the k-points): 5.7 min on 4 vCPUs (Intel Xeon)."]}}